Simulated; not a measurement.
{"material": "Ag(111) on Ta-ended TaN(0001) (tungsten carbide structure)", "family": "metal films on conducting carbides and nitrides", "design": {"metal": "Ag(111)", "substrate": "theta-TaN(0001):Ta"}, "interface": "Ag(111) on Ta-ended TaN(0001) (tungsten carbide structure)", "metal_structure": "fcc", "model": "A clean film on a clean face, at 0 K. It is strained to a common cell with at least six of its atoms to a layer, and never to a smaller one or a multiple of that, even where the two lattices match, so it usually meets the face at many different sites. The work of adhesion is the work to part them, or twice the metal's surface energy if that is less. The contact angle follows from it by the Young–Dupré equation.", "method": "r²SCAN+rVV10 with PAW at 450 eV, in the DFT code. The learned potential PET-MAD searched for the face's reconstruction and the film's placing, and DFT relaxed the lowest that it found, with the ceramic's lower half held and the film's outer layers rigid. There is no dipole correction. Each material's crystal and surface energy, and an insulator's band edges, were calculated once beforehand, and aren't among this design's timed runs.", "check_against_measurements": {"summary": "The work of adhesion was compared with published wetting, mostly read at second hand (Samsonov 1980, Xiao 1996, Nicholas 1998, Frage 2002, and others). Nearly all is of liquid drops, whose works were divided by 0.78, the median ratio of the liquids' measured tensions to the calculated surface energies. Only six pairs on these crystals were scored, too few for a verdict. Changes between Ag, Cu, Co and Ni on TiN were 0.89 J/m² off, against 1.68 for predicting none. The one change of substrate was 2.7 J/m² off, against a single doubtful angle for Co on ZrN, so the least change is supported only for a change of metal. On TiN and TiC, Ag, Cu, Co and Sn came out 0.5 to 1.2 J/m² too high. Pairs that reacted in the laboratory or were disputed were left out, though some are allowed here, such as Co on TiC. The angle was not scored, and the height is unchecked. Those six are all on the rock salt structure. Two that were found later, Cu on Mo₂C and Ag on Ti₂SnC, were missed by 0.1 and 0.2 J/m². The second was calculated to wet fully, so its value is just twice silver's surface energy. The other structures are unchecked, as are films of Sb, Bi and compounds.", "properties": {"work of adhesion": {"bar": "missed, with an error in a change of 1.30 J/m² where at most 0.45 was allowed, on 4 independent changes where 8 were needed", "least_change_taken_as_resolved": "1.5 J/m²"}}}, "warnings": ["This face's ending names its highest atoms, or an ionic crystal's highest cation, which needn't make up its whole outer plane."], "caution": "Some of these results are doubtful; see the notes after them.", "work_of_adhesion_J_per_m2": 2.48, "work_to_part_J_per_m2": 3.69, "work_to_part_before_sides_relax_J_per_m2": 3.95, "work_to_part_by_PET_MAD_J_per_m2": 3.68, "given_back_as_sides_relax_J_per_m2": {"film": 0.25, "ceramic": 0.0}, "contact_angle_degrees": 0, "metal_surface_energy_J_per_m2": 1.24, "ceramic_surface_energy_mean_of_both_faces_J_per_m2": 4.51, "first_layer_above_highest_ceramic_atom_angstrom": 2.35, "first_layer_to_nearest_ceramic_atom": {"Ag–Ta": {"least_angstrom": 2.84, "mean_angstrom": 2.88, "film_atoms": 7, "film_atoms_near_the_least": 7, "near_means_within_angstrom": 0.35}, "Ag–N": {"least_angstrom": 3.76, "mean_angstrom": 3.8, "film_atoms": 7, "film_atoms_near_the_least": 7, "near_means_within_angstrom": 0.35}}, "in_the_top_angstrom_of_a_cell_of_the_bare_face": "1 Ta", "area_angstrom2": 52.0, "film_principal_strains": [0.0167, 0.0167], "angle_as_laid_between_film_shortest_in_plane_bond_and_face_shortest_repeat_degrees": 21.8, "k_mesh": [4, 4, 1], "crystals": ["TaN is indexed in P-6m2, with a = 2.930 Å, c = 2.880 Å, as DFT relaxed it. It started from the Crystallography Open Database's entry 1538016, which PET-MAD relaxed first."], "structure_relaxed_by_PET_MAD": {"cell_angstrom": [[-1.465, 7.612, 0.0], [-7.325, 2.537, 0.0], [0.0, 0.0, 27.485]], "elements": ["Ta", "Ta", "Ta", "Ta", "Ta", "Ta", "Ta", "N", "N", "N", "N", "N", "N", "N", "Ta", "Ta", "Ta", "Ta", "Ta", "Ta", "Ta", "N", "N", "N", "N", "N", "N", "N", "Ta", "Ta", "Ta", "Ta", "Ta", "Ta", "Ta", "N", "N", "N", "N", "N", "N", "N", "Ag", "Ag", "Ag", "Ag", "Ag", "Ag", "Ag", "Ag", "Ag", "Ag", "Ag", "Ag", "Ag", "Ag", "Ag", "Ag", "Ag", "Ag", "Ag", "Ag", "Ag", "Ag", "Ag", "Ag", "Ag", "Ag", "Ag", "Ag"], "positions_angstrom": [[-7.327, 7.605, 12.375], [-4.395, 7.61, 12.383], [-5.859, 5.076, 12.374], [-2.928, 5.069, 12.381], [-4.395, 2.533, 12.376], [-1.458, 2.531, 12.376], [-7.325, 2.533, 12.382], [-2.929, 3.381, 10.93], [-7.325, 5.92, 10.928], [-1.466, 0.844, 10.93], [-5.861, 3.384, 10.93], [-1.466, 5.919, 10.93], [-5.862, 8.456, 10.929], [-4.395, 5.92, 10.93], [-7.324, 7.613, 9.487], [-4.395, 7.613, 9.489], [-5.859, 5.075, 9.487], [-2.93, 5.075, 9.489], [-4.395, 2.538, 9.488], [-1.465, 2.537, 9.488], [0.0, 0.001, 9.489], [-2.93, 3.383, 8.089], [-7.325, 5.92, 8.089], [-1.465, 0.846, 8.089], [-5.86, 3.383, 8.089], [-1.465, 5.92, 8.089], [-5.86, 8.458, 8.089], [-4.395, 5.92, 8.089], [-7.324, 7.612, 6.539], [-4.395, 7.612, 6.539], [-5.86, 5.074, 6.539], [-2.93, 5.074, 6.539], [-4.394, 2.537, 6.539], [-1.465, 2.537, 6.539], [-7.324, 2.537, 6.539], [-2.929, 3.384, 5.5], [-7.324, 5.921, 5.5], [-1.464, 0.846, 5.5], [-5.859, 3.384, 5.5], [-1.464, 5.921, 5.5], [-5.859, 8.458, 5.5], [-4.394, 5.921, 5.5], [-5.81, 13.514, 14.786], [-4.366, 10.921, 14.734], [-2.935, 13.538, 14.794], [-2.954, 8.422, 14.797], [-8.777, 13.524, 14.825], [-5.925, 8.442, 14.755], [-7.313, 11.044, 14.735], [-7.024, 13.279, 17.257], [-5.026, 8.61, 17.296], [-4.721, 11.539, 17.319], [-4.274, 14.383, 17.209], [-2.373, 9.689, 17.242], [-9.256, 15.1, 17.238], [-7.401, 10.326, 17.318], [-8.024, 11.964, 19.632], [-7.606, 14.864, 19.632], [-5.722, 10.152, 19.632], [-5.304, 13.051, 19.632], [-3.42, 8.339, 19.632], [-3.002, 11.239, 19.632], [-1.118, 6.527, 19.632], [-5.932, 14.622, 21.985], [-4.048, 9.91, 21.985], [-3.63, 12.81, 21.985], [-1.746, 8.098, 21.985], [-8.652, 13.535, 21.985], [-6.769, 8.822, 21.985], [-6.35, 11.722, 21.985]]}, "structure_relaxed_by_DFT": {"cell_angstrom": [[-1.465, 7.612, 0.0], [-7.325, 2.537, 0.0], [0.0, 0.0, 27.485]], "elements": ["Ta", "Ta", "Ta", "Ta", "Ta", "Ta", "Ta", "N", "N", "N", "N", "N", "N", "N", "Ta", "Ta", "Ta", "Ta", "Ta", "Ta", "Ta", "N", "N", "N", "N", "N", "N", "N", "Ta", "Ta", "Ta", "Ta", "Ta", "Ta", "Ta", "N", "N", "N", "N", "N", "N", "N", "Ag", "Ag", "Ag", "Ag", "Ag", "Ag", "Ag", "Ag", "Ag", "Ag", "Ag", "Ag", "Ag", "Ag", "Ag", "Ag", "Ag", "Ag", "Ag", "Ag", "Ag", "Ag", "Ag", "Ag", "Ag", "Ag", "Ag", "Ag"], "positions_angstrom": [[-7.33, 7.608, 12.361], [-4.396, 7.613, 12.369], [-5.859, 5.082, 12.36], [-2.929, 5.074, 12.366], [-4.396, 2.536, 12.36], [-1.458, 2.534, 12.362], [-7.325, 2.537, 12.369], [-2.929, 3.381, 10.917], [-7.324, 5.92, 10.913], [-1.464, 0.844, 10.918], [-5.86, 3.384, 10.917], [-1.466, 5.92, 10.917], [-5.861, 8.457, 10.917], [-4.394, 5.922, 10.917], [-7.324, 7.612, 9.488], [-4.394, 7.612, 9.49], [-5.859, 5.075, 9.488], [-2.929, 5.074, 9.489], [-4.394, 2.537, 9.488], [-1.464, 2.537, 9.488], [0.0, -0.0, 9.49], [-2.93, 3.383, 8.089], [-7.325, 5.92, 8.089], [-1.465, 0.846, 8.089], [-5.86, 3.383, 8.089], [-1.465, 5.92, 8.089], [-5.86, 8.458, 8.089], [-4.395, 5.92, 8.089], [-7.324, 7.612, 6.539], [-4.395, 7.612, 6.539], [-5.86, 5.074, 6.539], [-2.93, 5.074, 6.539], [-4.394, 2.537, 6.539], [-1.465, 2.537, 6.539], [-7.324, 2.537, 6.539], [-2.929, 3.384, 5.5], [-7.324, 5.921, 5.5], [-1.464, 0.846, 5.5], [-5.859, 3.384, 5.5], [-1.464, 5.921, 5.5], [-5.859, 8.458, 5.5], [-4.394, 5.921, 5.5], [-5.812, 13.538, 14.727], [-4.362, 10.942, 14.675], [-2.935, 13.555, 14.732], [-2.952, 8.439, 14.74], [-8.777, 13.536, 14.755], [-5.93, 8.462, 14.696], [-7.307, 11.064, 14.681], [-7.043, 13.261, 17.163], [-5.022, 8.599, 17.209], [-4.736, 11.536, 17.235], [-4.284, 14.374, 17.118], [-2.38, 9.689, 17.158], [-9.262, 15.087, 17.146], [-7.411, 10.3, 17.227], [-8.02, 11.97, 19.497], [-7.601, 14.87, 19.497], [-5.718, 10.157, 19.497], [-5.299, 13.057, 19.497], [-3.416, 8.345, 19.497], [-2.997, 11.245, 19.497], [-1.114, 6.533, 19.497], [-5.927, 14.628, 21.85], [-4.044, 9.916, 21.85], [-3.625, 12.816, 21.85], [-1.742, 8.103, 21.85], [-8.648, 13.54, 21.85], [-6.764, 8.828, 21.85], [-6.346, 11.728, 21.85]]}, "work_of_adhesion_is_capped": "The calculated work to part is larger than the metal's own work of cohesion, so the work of adhesion is the latter. The work to part is the interface's, and a margin of under about 0.1 J/m² doesn't settle which would break first.", "notes_on_the_results": {"warnings": ["The first layer's atoms have moved sideways against one another by 1.0 Å in rms, so that layer has turned or rearranged under the rest of the film, and the results are for that structure. In PET-MAD this placing takes 3.68 J/m² to part, against a median of 3.68 for all 16.", "Relaxed from where they part, the two sides would give 3.93 J/m². The work to part is less, since a side lies lower when it's relaxed as it was first made."]}, "run_times": ["search of a film's placings with PET-MAD (70 atoms): 46 s on 16 vCPUs (AMD EPYC).", "r²SCAN+rVV10 relaxation of a slab, 5 runs (28 to 70 atoms): 40 to 341 s each on 16 vCPUs (AMD EPYC)."]}